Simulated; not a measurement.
{"formula": "Ta4ZnC2As", "space_group": "P-6m2", "property": "electric field gradients and quadrupole couplings", "method": {"name": "r²SCAN", "program": "dft", "known_error": "In our tests on 74 crystals, 83 quadrupole couplings of various elements lay typically 10% from the measured ones, and within 25% four times in five, though small ones can be far off."}, "notes": ["The gradients are for atoms at rest. Vzz is the tensor's principal value of largest size. A coupling is the size of eQVzz/h, for the isotope's tabulated quadrupole moment Q (Stone, IAEA, INDC(NDS)-0833, 2021). A site's number counts its element's sites in the structure's order.", "Spin–orbit coupling is left out, which can move the gradients at and beside Ta. In our tests it moved some heavy elements' by next to nothing, and Bi's in Bi₂Se₃ by over half."], "caution": "Some of these results are doubtful; see the notes after them.", "structure": {"cell": {"a": 3.227, "c": 12.61}, "sites": [["Ta", "2g", 0, 0, 0.3532], ["Ta", "2h", "1/3", "2/3", 0.1686], ["Zn", "1a", 0, 0, 0], ["C", "2i", "2/3", "1/3", 0.2578], ["As", "1d", "1/3", "2/3", 0.5]], "relaxed_in": "r²SCAN", "starting_structure": "a calculated one from the Open Quantum Materials Database"}, "values": {"sites": {"Ta1": {"Vzz_1e21_V_per_m2": -0.07, "asymmetry": 0.0, "isotope": "181Ta", "quadrupole_coupling_size_MHz": 4.99, "highest_NQR_line_MHz": 1.07}, "Ta2": {"Vzz_1e21_V_per_m2": 5.85, "asymmetry": 0.0, "isotope": "181Ta", "quadrupole_coupling_size_MHz": 448, "highest_NQR_line_MHz": 96.1}, "Zn": {"Vzz_1e21_V_per_m2": -8.87, "asymmetry": 0.0, "isotope": "67Zn", "quadrupole_coupling_size_MHz": 26.2, "highest_NQR_line_MHz": 7.85}, "C": {"Vzz_1e21_V_per_m2": 0.16, "asymmetry": 0.0}, "As": {"Vzz_1e21_V_per_m2": -0.16, "asymmetry": 0.0, "Vzz_axis": "along c", "isotope": "75As", "quadrupole_coupling_size_MHz": 1.18, "highest_NQR_line_MHz": 0.592}}}, "ground_state": {"method": "r²SCAN", "program": "dft", "energy_above_hull_meV_per_atom": 74, "magnetic_order": "none"}, "notes_on_the_results": {"notes": ["By Löwdin's projections, As's p orbital along the axis of Vzz holds 1.28 electrons, and the two across it 1.23 each on average. These counts move charge from anions to cations, so they compare only between sites with like neighbours, and to about 0.03 electron. In our tests an imbalance of under 0.2 electron followed the gradient poorly.", "At Ta1, Ta2, Zn and C, a coarser mesh of k-points may change the gradient by up to a quarter, or by 0.04 × 10²¹ V/m² where it is small."]}, "run_times": {"this_property": ["r²SCAN single point with electric field gradients (8 atoms, 4,375 k-points): 18 s on 16 vCPUs (AMD EPYC).", "r²SCAN single point with electric field gradients (8 atoms, 2,000 k-points): 33 s on 4 vCPUs (AMD EPYC).", "r²SCAN single point (8 atoms, 900 k-points): 23 s on 4 vCPUs (AMD EPYC).", "Together these used 8.5 vCPU-minutes."]}}